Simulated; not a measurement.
{"formula": "La3Pd2Zn2Si4", "space_group": "Immm", "property": "orbital make-up of the electronic states", "method": {"name": "r²SCAN, with Löwdin's projections of the states", "program": "our DFT code", "known_error": "In our tests on 61 crystals, our DFT code and VASP agreed within 0.05 eV on a centre and 1 point on a share nine times in ten, but another choice of orbitals often changes a share by 10 to 60% of itself, and typically moves a centre by 0.1 eV, or by 0.3 for an early metal's d and 0.7 for a metal's p."}, "notes": ["Our DFT code projects the states on free atoms' orbitals, made orthogonal by Löwdin's method, and our own script averages over energy, so counts and shares are approximate.", "A shell's centre is the mean energy of the middle 80% of its filled states, over all its element's atoms, and its marks are the means around their 10% and 90% points. Its count includes its share of the bonds, so a formally empty shell has one too.", "In our tests against measurement (in arXiv:1505.05245 and arXiv:2007.11150), r²SCAN put the d states of Zn and Cd 1.6 to 3.2 eV too high.", "Energies are from the Fermi level, and states are counted down to −12 eV, or −17 for La 5d, Zn 3d and Si 3p. A shell may have gaps between its marks, so its centre is a mean and needn't be a level. Weight in a distant band can pull a mark far out, and the centre too.", "Densities of states are of both spins, and are converged to about 5%, except beside narrow peaks and in dips. Those at the Fermi level are averaged over about 0.1 eV, so beside a steep edge they take in its tail.", "The rest of the states lies in shells that aren't named, such as most elements' outer s, or in no orbital, as between the atoms. Most metals' empty p shells aren't projected on, so their neighbours' counts and shares take in part of that weight.", "The d shell of La is wide enough to take in part of the neighbours' states, so its weight in the filled states and at the Fermi level can be too high.", "The f shell of La is empty in the free atom, so its count is mixed in from other states, and its weight in the filled states and at the Fermi level depends much on the projection."], "values": {"filled_shells": {"La 5d": {"electrons_per_atom": 2.4, "centre_eV": -2.17, "lower_mark_eV": -7.2, "upper_mark_eV": -0.3}, "La 4f": {"electrons_per_atom": 0.1, "centre_eV": -1.95, "lower_mark_eV": -5.6, "upper_mark_eV": -0.2}, "Pd 4d": {"electrons_per_atom": 9.2, "centre_eV": -3.7, "lower_mark_eV": -5.2, "upper_mark_eV": -1.9}, "Zn 3d": {"electrons_per_atom": 9.9, "centre_eV": -7.57, "lower_mark_eV": -8.0, "upper_mark_eV": -7.3}, "Si 3p": {"electrons_per_atom": 3.1, "centre_eV": -2.88, "lower_mark_eV": -6.0, "upper_mark_eV": -0.7}}, "states_at_the_fermi_level_per_eV_per_atom": 0.54, "mean_states_per_eV_per_atom_in_ranges_from_the_fermi_level": {"−1.5 to 0 eV": 0.57, "−0.3 to 0 eV": 0.55, "0 to 0.3 eV": 0.5, "0 to 1.5 eV": 0.36}, "shares_at_the_fermi_level_percent": {"La 5d": 45, "Si 3p": 22, "Pd 4d": 11, "La 4f": 4, "the rest": 18}, "states_at_the_fermi_level_per_eV_per_atom_of_its_element": {"La 5d": 0.88, "La 4f": 0.081, "Pd 4d": 0.32, "Zn 3d": 0.013, "Si 3p": 0.32}}, "structure": {"cell": {"a": 4.218, "b": 4.379, "c": 24.452}, "sites": [["La", "2a", 0, 0, 0], ["La", "4j", 0.5, 0, 0.1491], ["Pd", "4i", 0, 0, 0.25], ["Zn", "4j", 0.5, 0, 0.4021], ["Si", "4i", 0, 0, 0.4513], ["Si", "4j", 0.5, 0, 0.302]], "relaxed_in": "r²SCAN", "starting_structure": "a calculated one from the Open Quantum Materials Database"}, "ground_state": {"method": "r²SCAN", "program": "our DFT code", "energy_above_hull_meV_per_atom": 38, "magnetic_order": "none"}, "notes_on_the_results": {"notes": ["Within 1.5 eV of the Fermi level the density of states, per eV and atom and averaged over about 0.1 eV, is highest (0.78) at −0.65 eV. It stays above half of that from −1.23 to +0.58 eV. Within 1.5 eV of the Fermi level it is lowest (0.22) at +1.15 eV."]}, "run_times": {"this_property": ["Our DFT code, r²SCAN single point with density of states (11 atoms, 9×9×9 k-mesh, 16×16×16 k-mesh for the density of states): 42 s on 16 vCPUs (AMD EPYC)."]}}